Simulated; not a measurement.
{"material": "Ruddlesden–Popper Sr₄Ti₃O₁₀ with 4 Pb for Sr in 2 formula units, in the lowest arrangement found, stress-free", "wanted": "its permittivity, soft modes and gap, as a capacitor's dielectric", "series": ["Ruddlesden–Popper Sr₄Ti₃O₁₀ with 4 M for Sr in 2 formula units, in the lowest arrangement found, stress-free: M changes", "Ruddlesden–Popper Sr₄Ti₃O₁₀ with n times 1 Pb for Sr, in the lowest arrangement found, stress-free: the share changes"], "method": "Plane-wave PAW DFT in VASP 6.6.1 (a patched build, r10), at 0 K and without spin, in a neutral periodic cell, Sr₄Pb₄Ti₆O₂₀. It has a cutoff of 600 eV, mostly the GW potentials, a correction for Pulay stress, and 16 k-points, moved a quarter of a step off Γ. The learned potential PET-MAD relaxed all 22 distinct arrangements of the added and missing atoms. It then searched for distortions from 196 shaken starts, and PBEsol relaxed its lowest 3 minima and went on from the lowest. The arrangements had two searches, of which the second and longer favoured symmetric ones, and replaced the first only if PBEsol put it 3 meV per formula unit lower. As the cell repeats, its added Pb atoms form endless sheets of sites under 4 Å apart. Each functional relaxed the atoms and the lattice itself, and went on downhill wherever a vibration at Γ was unstable, alone or with a strain, whose stiffness was taken from the learned potential. So only distortions with this cell's period were tried. PBEsol then relaxed the cell again from forms in which some or all of its oppositely polarised chains of octahedra were made parallel. None ended in another form of this phase that was clearly lower. Force constants are by central differences: along all 99 directions in PBEsol, and along the soft and polar ones (22 in r²SCAN+rVV10 and 22 in the LDA) in the others, with PBEsol's between the rest. Optical permittivities and Born charges are by perturbation theory, which VASP doesn't have for meta-GGAs. So each permittivity that is labelled r²SCAN+rVV10 has that functional's structure and forces, but PBEsol's optical part and Born charges on that structure. For fields of 1 MV/cm, the atoms are relaxed at fixed strain under the field's forces on their zero-field Born charges, with the symmetry that the field leaves. Gaps are on a finer mesh through Γ. A hybrid's is for the r²SCAN+rVV10 structure, as PBEsol's gap there plus the hybrid's change from it on a coarse mesh. The dielectric-dependent hybrid is PBE0 with its share of exact exchange set to 1 over PBEsol's mean optical permittivity there.", "definitions": "Permittivities are relative and at fixed strain, for one domain with classical ions at 0 K, and have no part from moving walls, hopping defects or carriers. a, b and c are the conventional axes of the ideal Ruddlesden–Popper structure, as this cell deforms them. Where it shears them, values along a, b and c are along the three perpendicular directions that lie nearest to them. A mean is a third of the trace. A numerical range is for every force constant being 0.1 eV/Å² stiffer or softer, and a permittivity is given as over a value where a direction that carries a dipole is too flat to resolve. The permittivity between two fields is the change in electric displacement over the change in field, each applied to the relaxed cell. An axis's soft mode is the lowest transverse vibration that gives at least a tenth of the ions' permittivity along it, or else the one that gives most. Where several give about a tenth, a slight change in the forces can change which that is. A negative frequency is an imaginary one. A polar distortion is one that allows a polarisation which the ions on their ideal sites wouldn't, and may be only a dopant's off-centring. Shifts are from the nearest ideal sites, less the anions' mean shift. Their polarisation has no part from the electrons, and includes that of the atoms that move around a dopant or vacancy, which isn't ferroelectricity. Space groups hold within 0.012 Å, and coordinations are Hoppe's effective ones. A cell's framework is the bonds of the cations on Ti's sites, up to 1.3 times each one's mean length. The cell counts as its phase while it keeps most of the ideal framework's bonds, gains few others, and keeps roughly its shape, so it may be tilted, distorted, or rebuilt around a dopant.", "known_errors": ["Against measurements, where the first method is judged by marks that were set beforehand. In these checks alone, a cell with any polar distortion counts as having a 1/ε of 0, since none of the measured crystals is ferroelectric.", "1/ε of titanates and KTaO₃ at room temperature, in r²SCAN+rVV10, PBEsol and the LDA: 5 values are off by a mean 46%, 61% and 32%, or with signs −43%, −61% and −12% (mark 20%). That misses. Scored again afterwards, with each polar cell's own permittivity: 5 values are off by a mean 36%, 42% and 32%, or with signs −33%, −41% and −12%.", "1/ε of rutile, titanates and BaZrO₃ under 50 K, in r²SCAN+rVV10, PBEsol and the LDA: 6 values are off by a mean 32%, 49% and 31%, or with signs −27%, −49% and −2.7% (mark 20%). That misses.", "1/ε between undoped oxides or their axes, in r²SCAN+rVV10, PBEsol and the LDA: 20 changes are off by 23%, 24% and 26% of their mean size (mark 50%); the sign is right in 20, 20 and 20 of 20 (mark 80%). That passes. Scored again afterwards, with each polar cell's own permittivity: 20 changes are off by 24%, 26% and 26% of their mean size; the sign is right in 20, 19 and 20 of 20.", "1/ε with doping or alloying, in rutile, perovskites and MgO, where Al in rutile has only a sign, in r²SCAN+rVV10, PBEsol and the LDA: 7 changes are off by 132%, 122% and 136% of their mean size (mark 50%); the sign is right in 8, 5 and 7 of 10 (mark 80%). That misses. Scored again afterwards, with each polar cell's own permittivity: 7 changes are off by 62%, 72% and 63% of their mean size; the sign is right in 8, 6 and 7 of 10.", "Whether a crystal, alloy or strained film is ferroelectric when cold, in r²SCAN+rVV10, PBEsol and the LDA: it's right in 17, 15 and 17 of 19 (mark 80%). That passes.", "SrTiO₃'s permittivity between ±1 MV/cm at room temperature, from a fit that is probably extrapolated, and which of two directions in rutile a field lowers more, in r²SCAN+rVV10, PBEsol and the LDA: 1 value is off by 39%, 54% and 17%, or with signs 39%, 54% and 17% (mark 30%); the sign is right in 1, 1 and 1 of 1 (mark 100%). That misses.", "Undoped oxides' soft modes at room temperature, in r²SCAN+rVV10, PBEsol and the LDA: 11 values are off by a mean 17%, 27% and 15%, or with signs −14%, −27% and −9% (mark 15%). That misses.", "Undoped oxides' lattice constants at room temperature, in r²SCAN+rVV10, PBEsol and the LDA: 12 values are off by a mean 0.2%, 0.3% and 1.2%, or with signs −0.2%, −0.3% and −1.2% (mark 0.5%). That passes.", "Undoped oxides' optical permittivity, which for the first method is PBEsol's on its structure, in r²SCAN+rVV10, PBEsol and the LDA: 7 values are off by a mean 15%, 16% and 15%, or with signs 15%, 16% and 15% (mark 10%). That misses.", "Undoped oxides' gaps, mostly optical ones, in HSE06, the dielectric-dependent hybrid, r²SCAN+rVV10, PBEsol and the LDA: 18 values are off by a mean 8%, 6%, 29%, 42% and 40%, or with signs −2.6%, 3.0%, −29%, −42% and −40% (mark 10%); 11 changes are off by 38%, 20%, 38%, 48% and 43% of their mean size (mark 50%); the sign is right in 10, 11, 10, 9 and 10 of 11 (mark 80%). That passes.", "A ferroelectric cell's permittivity is that of one frozen domain. So a dopant or strain that makes it more polar can lower it here, and yet raise it at room temperature, by bringing the Curie point nearer. No such permittivity has a check against measurements.", "A finer k-mesh moved a soft mode's force constant by up to 0.1 eV/Å² in rutile, anatase and SrTiO₃, which is about 3% of a permittivity of 100, and 30% of one of 1,000. Equivalent axes can differ by as much. Four cases were repeated whole on finer meshes, which moved their gaps by under 1%.", "In the first 63 repeats in Quantum ESPRESSO, with other potentials, PBEsol's 1/ε differed by a median 3%. Soft crystals differed more: KTaO₃'s permittivity was about 330 here and 2,500 there, and BaO's 109 and 75.", "A doped cell is one arrangement, and not an average over them. So the arrangement, and the cell's shape, can decide the sign of a change, and of a trend with the share.", "The learned potential slightly favours polar forms. Of the first 135 cells that were searched again from another seed, two ended lower, by 1 and 4 meV per formula unit. "], "doubts": ["Some of these results are doubtful; see the notes after them."], "static_permittivity_along_a_b_c": {"r²SCAN+rVV10": [38.5, 130, 91.1], "PBEsol": [42.2, 160, 148], "LDA": [88.0, 139, 162]}, "mean_static_permittivity": {"r²SCAN+rVV10": 86.5, "PBEsol": 117, "LDA": 130}, "principal_static_permittivities": {"r²SCAN+rVV10": [38.4, 91.1, 130], "PBEsol": [41.0, 150, 160], "LDA": [79.1, 139, 171]}, "optical_permittivity_along_a_b_c": {"PBEsol on the r²SCAN+rVV10 structure": [6.29, 6.85, 6.68], "PBEsol": [6.31, 6.85, 6.69], "LDA": [6.56, 7.0, 6.83]}, "along b (the most polarisable axis in PBEsol)": {"static_permittivity's_numerical_range": {"r²SCAN+rVV10": [123, 139], "PBEsol": [148, 175], "LDA": [131, 148]}, "permittivity_between_fields_of_±1_MV_per_cm": {"r²SCAN+rVV10": 107, "PBEsol": 123, "LDA": 117}, "polarisation_gained_in_each_field_uC_per_cm2": {"r²SCAN+rVV10": [9.48, 9.33], "PBEsol": [10.9, 10.68], "LDA": [10.37, 10.15]}, "energy_stored_in_each_field_J_per_cm3": {"r²SCAN+rVV10": [4.37, 4.27], "PBEsol": [4.88, 4.8], "LDA": [4.8, 4.68]}}, "soft_mode_along_a_b_c_per_cm": {"r²SCAN+rVV10": [152, 112, 64], "PBEsol": [137, 105, 33], "LDA": [43, 112, 43]}, "its_share_of_the_ions'_permittivity": {"r²SCAN+rVV10": [0.27, 0.68, 0.22], "PBEsol": [0.13, 0.54, 0.33], "LDA": [0.11, 0.5, 0.59]}, "the_cell's_lowest_and_highest_optical_vibration_per_cm": {"PBEsol": [34, 815]}, "gap_eV": {"r²SCAN+rVV10": 2.29, "PBEsol": 1.96, "LDA": 1.68, "HSE06": 3.23, "dielectric-dependent hybrid": 3.15}, "dielectric-dependent_hybrid's_share_of_exact_exchange": 0.151, "space_group": {"r²SCAN+rVV10": "P1, with a polar distortion", "PBEsol": "P1, with a polar distortion", "LDA": "P1, with a polar distortion"}, "a_b_c_A": {"r²SCAN+rVV10": [3.988, 3.892, 28.19], "PBEsol": [3.979, 3.88, 28.227], "LDA": [3.912, 3.849, 27.999]}, "angles_deg": {"r²SCAN+rVV10": [90.0, 85.5, 90.0], "PBEsol": [90.0, 85.8, 90.0], "LDA": [90.0, 85.8, 90.0]}, "volume_per_formula_unit_A3": {"r²SCAN+rVV10": 218.07, "PBEsol": 217.29, "LDA": 210.2}, "mean_polar_shift_of_Ti_along_a_b_c_A": {"r²SCAN+rVV10": [-0.038, 0.0, -0.002], "PBEsol": [-0.041, -0.001, -0.007], "LDA": [-0.021, 0.0, -0.003]}, "polarisation_of_the_ions'_shifts_by_formal_charges_uC_per_cm2": {"r²SCAN+rVV10": 4.9, "PBEsol": 5.7, "LDA": 2.9}, "mean_angle_at_the_anions_that_join_octahedra_deg": {"r²SCAN+rVV10": 173.2, "PBEsol": 170.9, "LDA": 170.7}, "what_explains_them_in_r²SCAN+rVV10": {"by_element": {"Pb": {"mean_bond_A": 2.48, "shortest_bond_A": 2.381, "coordination": 5.0, "largest_shift_A": 0.17, "mean_PBEsol_born_charge_along_a_b_c_e": [2.97, 3.76, 3.26]}, "Sr": {"mean_bond_A": 2.754, "shortest_bond_A": 2.658, "coordination": 11.7, "largest_shift_A": 0.15, "mean_PBEsol_born_charge_along_a_b_c_e": [2.59, 2.58, 2.81]}, "Ti": {"mean_bond_A": 1.937, "shortest_bond_A": 1.799, "coordination": 5.5, "largest_shift_A": 0.19, "mean_PBEsol_born_charge_along_a_b_c_e": [5.91, 6.7, 6.75]}, "O": {"largest_shift_A": 0.65, "mean_PBEsol_born_charge_along_a_b_c_e": [-2.88, -3.28, -3.24]}}, "framework's_bonds": {"ideal": 36, "lost": 0, "new": 0}, "valence_edge": {"over_the_mean_potential_at_the_oxygen_cores_eV": 122.64, "elements'_shares": {"O": 0.76, "Pb": 0.22}}, "conduction_edge": {"over_the_mean_potential_at_the_oxygen_cores_eV": 124.93, "elements'_shares": {"Ti": 0.9, "O": 0.08}}}, "changes": {"from": "Ruddlesden–Popper Sr₄Ti₃O₁₀, stress-free", "1000 over the mean static permittivity": {"r²SCAN+rVV10": 6.2, "PBEsol": 6.6, "LDA": 1.0, "methods_agree_on_the_sign": "yes"}, "the permittivity between fields of ±1 MV/cm along the most polarisable axis": {"r²SCAN+rVV10": -40.0, "PBEsol": -49.0, "LDA": -18.0, "methods_agree_on_the_sign": "yes"}, "the gap, in eV": {"r²SCAN+rVV10": 0.02, "PBEsol": 0.09, "LDA": -0.2, "HSE06": -0.17, "dielectric-dependent hybrid": -0.3, "methods_agree_on_the_sign": "no"}}, "r²SCAN+rVV10_structure": {"cell_A": [[3.985, 3.891, 0.157], [3.985, -3.892, 0.157], [-2.556, -1.945, -14.162]], "fractional_positions": {"Pb": "0.2109 0.5031 0.4153; 0.7109 0.0034 0.4154; 0.2893 0.9970 0.5845; 0.7898 0.4975 0.5848", "Sr": "0.0775 0.5090 0.1370; 0.5774 0.0089 0.1371; 0.4149 0.9834 0.8628; 0.9155 0.4840 0.8629", "Ti": "0.3400 0.4776 0.7239; 0.1602 0.0222 0.2760; 0.8396 0.9780 0.7239; 0.9905 0.9907 0.0001; 0.6602 0.5223 0.2760; 0.4907 0.4905 0.0001", "O": "0.0674 0.2063 0.7289; 0.0619 0.7000 0.7236; 0.2130 0.4194 0.5850; 0.4100 0.4803 0.8621; 0.4310 0.2967 0.2709; 0.5592 0.1970 0.7243; 0.2883 0.0804 0.4149; 0.7121 0.9206 0.5850; 0.0935 0.0257 0.1379; 0.9112 0.9786 0.8621; 0.2568 0.2534 0.0002; 0.4403 0.8024 0.2761; 0.5708 0.7029 0.7289; 0.2533 0.7531 0.0002; 0.9319 0.7956 0.2708; 0.9398 0.3015 0.2766; 0.7879 0.5811 0.4149; 0.5945 0.5242 0.1379; 0.7537 0.7567 0.0003; 0.7560 0.2562 0.9994"}}, "notes_on_the_results": {"doubts": ["In r²SCAN+rVV10, PBEsol and the LDA the cell is polar, so its permittivity may be a frozen ferroelectric's, and far from that at room temperature.", "In r²SCAN+rVV10 a vibration is so flat that the space group, and the directions of any tilts or polarisation, aren't settled."]}, "run_times": ["a search with the learned potential PET-MAD (34 atoms): 312 s on 16 vCPUs (AMD EPYC).", "a search with the learned potential PET-MAD (34 atoms): 364 s on 32 vCPUs (Intel Xeon).", "PBEsol relaxation in VASP, 10 runs (34 atoms): 547 to 1,302 s each on 32 vCPUs (AMD EPYC, Intel Xeon).", "PBEsol forces on displaced atoms in VASP, 17 runs (34 atoms): 1,212 to 2,549 s each on 32 vCPUs (AMD EPYC, Intel Xeon).", "r²SCAN+rVV10 relaxation in VASP, 4 runs (34 atoms): 806 to 1,830 s each on 32 vCPUs (AMD EPYC, Intel Xeon).", "PBEsol permittivity and Born charges by perturbation theory in VASP, 2 runs (34 atoms): 2,094 to 3,462 s each on 32 vCPUs (AMD EPYC).", "r²SCAN+rVV10 forces on displaced atoms in VASP, 13 runs (34 atoms): 776 to 1,988 s each on 32 vCPUs (AMD EPYC, Intel Xeon).", "r²SCAN+rVV10 relaxation under constant forces in VASP, 4 runs (34 atoms): 879 to 2,448 s each on 32 vCPUs (AMD EPYC).", "PBEsol relaxation under constant forces in VASP, 2 runs (34 atoms): 1,017 to 1,050 s each on 32 vCPUs (AMD EPYC).", "LDA relaxation in VASP (34 atoms): 773 s on 32 vCPUs (AMD EPYC).", "LDA forces on displaced atoms in VASP, 5 runs (34 atoms): 834 to 2,002 s each on 32 vCPUs (AMD EPYC, Intel Xeon).", "LDA permittivity and Born charges by perturbation theory in VASP (34 atoms): 9,547 s on 32 vCPUs (AMD EPYC).", "LDA relaxation under constant forces in VASP, 2 runs (34 atoms): 732 to 868 s each on 32 vCPUs (AMD EPYC).", "r²SCAN+rVV10 levels on a fine mesh in VASP (34 atoms): 431 s on 32 vCPUs (AMD EPYC).", "PBEsol levels on a fine mesh in VASP, 2 runs (34 atoms): 202 to 259 s each on 32 vCPUs (AMD EPYC, Intel Xeon).", "LDA levels on a fine mesh in VASP (34 atoms): 198 s on 32 vCPUs (Intel Xeon).", "HSE06 single point in VASP (34 atoms): 1,611 s on 32 vCPUs (AMD EPYC).", "dielectric-dependent hybrid single point in VASP (34 atoms): 1,989 s on 32 vCPUs (AMD EPYC)."]}